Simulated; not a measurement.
{"formula": "Sr2Ca3Mg4", "space_group": "P-3m1", "property": "orbital make-up of the electronic states", "method": {"name": "r²SCAN, with Löwdin's projections of the states", "program": "our DFT code", "known_error": "In our tests on 61 crystals, our DFT code and VASP agreed within 0.05 eV on a centre and 1 point on a share nine times in ten, but another choice of orbitals often changes a share by 10 to 60% of itself, and typically moves a centre by 0.1 eV, or by 0.3 for an early metal's d and 0.7 for a metal's p."}, "notes": ["Our DFT code projects the states on free atoms' orbitals, made orthogonal by Löwdin's method, and our own script averages over energy, so counts and shares are approximate.", "Densities of states are of both spins, and are converged to about 5%, except beside narrow peaks and in dips. Those at the Fermi level are averaged over about 0.1 eV, so beside a steep edge they take in its tail.", "The empty d shells of Sr and Ca are projected on for the shares, and not for the counts.", "The d shells of Sr and Ca are wide enough to take in part of the neighbours' states, so their weight at the Fermi level can be too high."], "caution": "Some of these results are doubtful; see the notes after them.", "values": {"states_at_the_fermi_level_per_eV_per_atom": 0.91, "mean_states_per_eV_per_atom_in_ranges_from_the_fermi_level": {"−1.5 to 0 eV": 0.63, "−0.3 to 0 eV": 0.84, "0 to 0.3 eV": 0.92, "0 to 1.5 eV": 0.82}, "shares_at_the_fermi_level_percent": {"Sr 4d": 31, "Ca 3d": 30, "the rest": 40}, "states_at_the_fermi_level_per_eV_per_atom_of_its_element": {"Sr 4d": 1.26, "Ca 3d": 0.81}}, "structure": {"cell": {"a": 5.837, "c": 10.79}, "sites": [["Sr", "2d", "1/3", "2/3", 0.214], ["Ca", "1a", 0, 0, 0], ["Ca", "2d", "1/3", "2/3", 0.5779], ["Mg", "2c", 0, 0, 0.3542], ["Mg", "2d", "1/3", "2/3", 0.8976]], "relaxed_in": "r²SCAN", "starting_structure": "a calculated one from the Alexandria database"}, "ground_state": {"method": "r²SCAN", "program": "our DFT code", "energy_above_hull_meV_per_atom": 63, "magnetic_order": "none"}, "notes_on_the_results": {"notes": ["This analysis names no shell of its elements.", "Within 1.5 eV of the Fermi level the density of states, per eV and atom and averaged over about 0.1 eV, is highest (0.97) at +0.95 eV. Within 1.5 eV of the Fermi level it is lowest (0.38) at −1.45 eV.", "The rest of the states lies in shells that aren't named, such as most elements' outer s, or in no orbital, as between the atoms. At the Fermi level it is so large that the named shells are a poor description. Most metals' empty p shells aren't projected on, so their neighbours' counts and shares take in part of that weight."]}, "run_times": {"this_property": ["Our DFT code, r²SCAN single point with density of states (9 atoms, 196 k-points, 1,014-point k-mesh for the density of states): 17 s on 16 vCPUs (AMD EPYC)."]}}